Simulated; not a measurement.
{"formula": "EuMo6S8", "space_group": "P-1", "property": "a calculation that gave no result", "of": {"calculation": "a metal's optical spectrum", "settings": {"wavelength": 633, "thickness": 10, "windows": true}}, "method": {"name": "a metal's optical spectrum, for the crystal as relaxed in r²SCAN", "program": "dft"}, "notes": ["The remaining notes are on the crystal's structure and ground state.", "The crystal's structure is within 0.1 Å of space group R-3.", "r²SCAN puts Eu's filled 4f levels too high, which narrows the gap of a compound of divalent Eu or closes it, and its volume can be 5% too small.", "r²SCAN can choose the wrong magnetic order in a metal."], "caution": "The crystal's structure or ground state is in some doubt; see the notes after the results.", "structure": {"cell": {"a": 6.532, "b": 6.577, "c": 6.586, "alpha": 89.37, "beta": 89.4, "gamma": 88.88}, "sites": [["Eu", "1a", 0, 0, 0], ["Mo", "2i", 0.233, 0.561, 0.42], ["Mo", "2i", 0.4189, 0.23, 0.5615], ["Mo", "2i", 0.4376, 0.5815, 0.7697], ["S", "2i", 0.1262, 0.3791, 0.7446], ["S", "2i", 0.2463, 0.2412, 0.2441], ["S", "2i", 0.2561, 0.8751, 0.6224], ["S", "2i", 0.3788, 0.7423, 0.1262]], "relaxed_in": "r²SCAN", "starting_structure": "a measured one from the Crystallography Open Database"}, "ground_state": {"method": "r²SCAN", "program": "dft", "energy_above_hull_meV_per_atom": 0, "magnetic_order": "ferromagnetic", "kind_of_order_is_decided_in_this_method": false}, "notes_on_the_results": {"notes": ["It was stopped before it finished.", "The remaining notes are on the crystal's structure and ground state.", "The magnetic order is undecided, since the lowest states are too close to rank with confidence.", "The ground state's Fermi level lies about 0.4 eV below a gap of about 1.1 eV, with 2 holes between them for every 15 atoms."]}, "run_times": {"this_calculation": ["r²SCAN single point with independent-particle optics, unfinished (15 atoms, 320 k-points, 124 empty bands, spin-polarised): 7.5 h on 16 vCPUs (AMD EPYC)."]}}